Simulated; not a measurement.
{"formula": "CsOsC3O3Cl3", "space_group": "P2_1/c", "property": "effective masses", "method": {"name": "r²SCAN without spin–orbit coupling or phonons, as the bare bands' conductivity masses, averaged over each edge's carriers at 300 K", "program": "The DFT code and BoltzTraP2 26.3.1"}, "notes": ["A carrier's mass is the harmonic mean over directions.", "The distance to the next band is the least at one k-point, among the states within 0.1 eV of the edge.", "A density-of-states mass gives the effective density of states at 300 K, and can lie under the conductivity mass where a band isn't parabolic.", "Spin–orbit coupling on its heavy atoms can change the masses markedly.", "Coordinates of k are in the reciprocal axes of the conventional cell.", "The remaining notes are on the crystal's structure and ground state.", "The gap in r²SCAN is typically 20 to 30% too narrow, by our tests.", "With spin–orbit coupling a gap in r²SCAN is usually too narrow, so it needn't be nearer the real one than the gap without."], "caution": "Some of these results are doubtful; see the notes after them.", "values": {"electron_mass_mₑ": 14, "electron_masses_by_direction_mₑ": {"at 2° from c": 8.7, "at 2° from the normal to the bc plane": 20, "along b": 22}, "electron_density_of_states_mass_mₑ": 11, "effective_density_of_conduction_states_at_300_K_per_cm3": 9.7e+20, "conduction_bottom_at": "near k = (0.39, 0, 0.45)", "distance_to_the_next_conduction_band_eV": 0.0, "hole_mass_mₑ": 26, "hole_masses_by_direction_mₑ": {"along a": 19, "along b": 26, "along c": 38}, "hole_density_of_states_mass_mₑ": 18, "effective_density_of_valence_states_at_300_K_per_cm3": 1.9e+21, "valence_top_at": "near k = (0.39, 0, 0.45)", "distance_to_the_next_valence_band_eV": 0.0}, "structure": {"cell": {"a": 9.991, "b": 9.398, "c": 11.147, "beta": 90.22}, "sites": [["Cs", "4e", 0.1215, 0.2495, 0.043], ["Os", "4e", 0.2943, 0.6193, 0.7885], ["C", "4e", 0.2739, 0.6813, 0.2909], ["C", "4e", 0.3696, 0.622, 0.6339], ["C", "4e", 0.4635, 0.6275, 0.8632], ["O", "4e", 0.2625, 0.5604, 0.2954], ["O", "4e", 0.4166, 0.6208, 0.5406], ["O", "4e", 0.4351, 0.1276, 0.5894], ["Cl", "4e", 0.0694, 0.5873, 0.7046], ["Cl", "4e", 0.1932, 0.6066, 0.9872], ["Cl", "4e", 0.3154, 0.1404, 0.2917]], "relaxed_in": "r²SCAN", "starting_structure": "a measured one from the Crystallography Open Database"}, "ground_state": {"method": "r²SCAN", "program": "dft", "energy_above_hull_meV_per_atom": 6, "magnetic_order": "none"}, "notes_on_the_results": {"notes": ["Two bands meet at the valence top, to within 5 meV.", "The remaining notes are on the crystal's structure and ground state.", "The ground state's band edges weren't searched for again with spin–orbit coupling, so its gap with that may be too wide."], "on_the_method": {"known_error": "We have no test on bands as narrow as its electrons' and holes', whose masses depend strongly on the functional, and whose real carriers often hop as small polarons."}}, "run_times": {"this_property": ["r²SCAN single point with band energies, 6 runs (44 atoms, 12 k-points): from 10 s (bands at 2 k-points) to 2.5 min (bands at 320 k-points) on 16 vCPUs (AMD EPYC), summing to 8.0 min.", "BoltzTraP2, band interpolation and Boltzmann transport (44 atoms, 24 bands, 196 irreducible k-points): 5 s on 4 vCPUs (AMD EPYC).", "Together these used 2.1 vCPU-hours."]}}